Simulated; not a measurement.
{"material": "amorphous Zr₅₂Hf₂₅La₂₃ oxide", "nominal_atomic_percent": {"Hf": 8.67, "La": 7.97, "O": 65.34, "Zr": 18.02}, "how_its_cells_were_made": "The learned potential PET-MAD-S 1.6 cooled 6 melts of about 100 atoms (starting temperature 4400 to 4500 K) at 96 to 290 K/ps, with its pressure corrected to DFT's, to 45% of their starting temperature, and then to 300 K in a few ps. VASP, in r²SCAN+rVV10 without spin, then relaxed each glass's atoms and volume at 0 K. Springs kept the hot anions from pairing. So fast a quench leaves more disorder than a real glass has, and the composition may really crystallise or unmix.", "cell": "Number 1 of 6. One cell's values scatter about the glass's.", "atoms_in_the_cell": {"Hf": 9, "La": 8, "O": 66, "Zr": 18}, "structure": {"method": "A learned potential's quench, last relaxed in r²SCAN+rVV10 by our DFT code.", "cubic_cell_side_angstrom": 11.051, "positions_angstrom": {"Hf": [[11.02, 5.06, 10.27], [6.96, 9.83, 0.6], [8.89, 10.71, 8.48], [9.91, 5.15, 6.39], [0.26, 10.17, 10.69], [1.93, 4.08, 6.32], [4.7, 4.0, 1.03], [5.09, 5.88, 6.39], [0.55, 10.47, 6.64]], "La": [[7.11, 1.49, 5.93], [7.36, 4.96, 3.63], [3.5, 10.84, 0.81], [1.84, 7.43, 0.71], [3.79, 2.05, 3.93], [6.52, 8.44, 8.12], [5.42, 9.2, 4.17], [7.43, 4.41, 9.47]], "O": [[6.59, 3.88, 1.78], [1.41, 9.24, 5.15], [6.26, 2.71, 10.66], [10.94, 9.96, 8.69], [9.09, 6.06, 10.01], [9.99, 0.63, 10.3], [0.8, 0.73, 5.02], [6.16, 2.05, 3.71], [8.73, 8.67, 8.87], [4.79, 10.15, 8.31], [10.4, 3.42, 2.44], [10.87, 8.09, 10.47], [5.65, 5.42, 10.75], [1.05, 2.93, 8.66], [1.32, 0.96, 0.18], [5.6, 6.69, 3.13], [1.33, 8.17, 7.58], [7.77, 6.5, 1.69], [4.87, 0.29, 5.55], [10.1, 9.12, 6.53], [6.9, 10.81, 2.45], [10.13, 0.82, 7.2], [0.7, 5.89, 5.66], [7.25, 10.5, 9.76], [4.11, 4.16, 2.98], [1.12, 9.57, 1.54], [9.49, 4.14, 4.64], [5.7, 0.35, 0.34], [3.79, 1.25, 9.49], [9.61, 6.57, 3.9], [2.18, 9.57, 10.24], [8.73, 3.92, 7.48], [8.95, 9.48, 1.1], [1.81, 5.92, 10.05], [3.77, 7.64, 7.06], [1.63, 6.4, 2.93], [9.71, 3.4, 10.16], [5.57, 1.99, 7.67], [0.01, 3.28, 6.43], [3.01, 2.42, 6.21], [10.71, 6.02, 1.11], [3.48, 7.93, 4.25], [3.84, 6.1, 1.22], [4.05, 7.69, 9.86], [6.17, 4.51, 5.53], [5.24, 8.93, 1.44], [9.02, 6.91, 6.7], [8.96, 1.19, 4.43], [7.51, 10.44, 7.04], [4.24, 2.07, 1.48], [10.28, 9.47, 3.72], [3.25, 4.92, 7.68], [5.77, 5.89, 8.25], [3.57, 3.92, 10.4], [6.16, 7.51, 5.87], [10.89, 0.83, 2.57], [7.79, 9.36, 4.23], [3.26, 5.51, 5.29], [10.88, 5.62, 8.23], [1.31, 3.68, 4.23], [7.07, 7.98, 10.79], [2.3, 10.74, 7.54], [8.56, 1.47, 1.49], [8.06, 1.65, 8.61], [0.91, 3.54, 0.29], [3.07, 10.95, 3.1]], "Zr": [[9.07, 7.39, 0.45], [2.25, 2.45, 10.11], [2.16, 7.44, 5.78], [10.4, 7.78, 8.26], [9.18, 8.23, 4.97], [10.06, 2.55, 8.22], [3.11, 8.99, 8.52], [3.94, 0.88, 7.22], [3.63, 6.07, 3.31], [3.87, 5.71, 9.42], [6.08, 1.14, 9.46], [1.13, 10.37, 3.44], [5.83, 6.97, 1.06], [8.91, 10.82, 2.97], [10.68, 2.36, 4.3], [10.5, 2.09, 0.8], [6.58, 1.78, 1.74], [11.04, 5.25, 3.2]]}}, "density": {"method": "The volume that VASP's r²SCAN+rVV10 gave after the learned potential's quench.", "known_error": "It was 4% from the measured density (root mean square) in 45 oxide glasses and dense films.", "g_per_cm3": 6.66}, "thermal_conductivity": {"method": "Calculated by the harmonic theory of Allen and Feldman, in r²SCAN+rVV10 without spin, by our plane-wave PAW DFT code. That relaxed the cell's atoms again at its volume, to 0.003 eV/Å, and found its force constants by perturbation theory, at 500 eV and Γ. They were interpolated to 4×4×4 wavevectors, with the long-ranged forces of the Born charges. A mode's diffusivity sums its couplings to the others by the heat flux, and we gave that sum's delta function a Gaussian's standard deviation of 1 meV, which is four spacings of the lower half of the modes. The modes have Bose–Einstein statistics, and the structure is frozen at every temperature. Anharmonicity, the long free paths of sound waves, any electrons' heat and a film's interfaces are left out.", "known_error": "It usually reads low, and it failed its check on films. For about 55 bulk oxide glasses at room temperature, it gave a median 0.8 of the measured value, and 0.65 to 1.1 for eight in ten. About a quarter of those were measured as diffusivities, which we multiplied by our own heat capacities. For 19 oxide and nitride films the median was 0.8 too, but that range was 0.5 to 1.6, and it predicted the changes between one laboratory's films no better than assuming none. In–Zn and In–Ga–Zn oxides read 0.45 to 0.75, and no oxide of Hf or Zr could be checked. Other temperatures are nearly unchecked, and the cold values can be much lower still, as Si₃N₄'s was at 100 K.", "at_300_k_w_per_m_k": 0.9, "along_x_y_and_z_at_300_k_w_per_m_k": [0.839, 0.975, 0.885], "by_temperature_w_per_m_k": {"100 K": 0.459, "150 K": 0.631, "200 K": 0.754, "250 K": 0.84, "300 K": 0.9, "400 K": 0.972, "500 K": 1.01, "600 K": 1.04}}, "dielectric_response": {"method": "Perturbation theory in r²SCAN+rVV10 by our DFT code, on a shifted 2×2×2 mesh, with the ions' part from the harmonic modes at Γ. One soft mode can dominate that part in a cell.", "known_error": "These weren't themselves checked against measurements. In 356 oxide cells both constants were a median 2% above those of a method in VASP, whose static constant erred by about 25% against measured oxides. That one was 1.6 to 1.8 times too high for five of nine films with much La or Zr, and only 0.4 to 0.6 of the four highest measured constants, those of Nb₂O₅, SrTa₂O₆, LaLuO₃ and a bismuth borate.", "electronic_dielectric_constant": 4.49, "static_dielectric_constant": 25.1, "mean_born_charges_e": {"Hf": 4.86, "La": 4.33, "O": -2.57, "Zr": 5.06}}, "notes_on_the_results": {"remarks": ["1 of the 6 melts showed Bragg peaks at first, and ended amorphous only when cooled again, faster."]}, "run_times": ["r²SCAN+rVV10 relaxation, perturbation theory with a field and Allen–Feldman sums in our DFT code (101 atoms): 708 s on 16 vCPUs (AMD EPYC)."]}